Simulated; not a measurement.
{"formula": "LaSeF", "space_group": "P-6m2", "property": "elastic stiffness", "method": {"name": "r²SCAN, from the stresses under strains of about 1% with the atoms relaxed, at 0 K", "program": "dft", "known_error": "In our tests of r²SCAN on semiconductors and insulators without moments, the bulk modulus was typically 6% from the measured one (167 crystals), and the shear modulus 4%, mostly too high (57)."}, "notes": ["The constants are the independent ones, in Voigt's notation, with x along a and y in the plane of a and b.", "The first three moduli are a polycrystal's, as Hill's means of Reuss's and Voigt's bounds, and they give the sound speeds and the Debye temperature. The hydrostatic bulk modulus is a single crystal's, in the limit of zero pressure. The minimum conductivity is Cahill's estimate of what vibrations alone would carry in the same solid fully disordered, at high temperature, and isn't the crystal's.", "An elastically stable crystal can still have unstable vibrations.", "The remaining notes are on the crystal's structure and ground state.", "The gap in r²SCAN is typically 20 to 30% too narrow, by our tests."], "caution": "The crystal's structure or ground state is in some doubt; see the notes after the results.", "values": {"bulk_modulus_GPa": 85.7, "shear_modulus_GPa": 42.6, "young_modulus_GPa": 110, "poisson_ratio": 0.29, "elastically_stable": true, "elastic_constants_GPa": {"C11": 167, "C12": 88.2, "C13": 33.6, "C33": 142, "C44": 36.4}, "density_g_per_cm3": 6.13, "hydrostatic_bulk_modulus_GPa": 84.0, "bulk_modulus_bounds_GPa": [84.0, 87.5], "shear_modulus_bounds_GPa": [41.3, 43.9], "universal_anisotropy_index": 0.35, "bulk_over_shear_modulus": 2.01, "young_moduli_along_x_y_z_GPa": [119, 119, 133], "linear_compressibilities_along_x_y_z_per_TPa": [3.19, 3.19, 5.53], "longitudinal_sound_speed_km_per_s": 4.82, "transverse_sound_speed_km_per_s": 2.64, "mean_sound_speed_km_per_s": 2.94, "debye_temperature_K": 315, "minimum_lattice_thermal_conductivity_W_per_m_K": 0.73}, "structure": {"cell": {"a": 4.199, "c": 4.206}, "sites": [["La", "1a", 0, 0, 0], ["Se", "1d", "1/3", "2/3", 0.5], ["F", "1e", "2/3", "1/3", 0]], "relaxed_in": "r²SCAN", "starting_structure": "a calculated one from the Alexandria database"}, "ground_state": {"method": "r²SCAN", "program": "dft", "energy_above_hull_meV_per_atom": 16, "magnetic_order": "none"}, "notes_on_the_results": {"notes": ["The remaining notes are on the crystal's structure and ground state.", "The crystal lies 16 meV per atom above another structure of this formula, one from the Materials Project in space group P6_3/mmc."]}, "run_times": {"this_property": ["r²SCAN relaxation in a fixed cell for the elastic constants, 4 runs (3 atoms, 7×7×7 k-mesh): from 6 s (1 step) to 15 s (3 steps) on 4 vCPUs (AMD EPYC), summing to 44 s."]}}